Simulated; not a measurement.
{"formula": "YSnBr5", "space_group": "P2_1/m", "property": "relaxed structure and formation energy", "method": {"name": "r²SCAN+rVV10", "program": "dft", "known_error": "On layered crystals in our tests, it missed measured formation enthalpies by 0.08 eV per atom and volumes by 1.9% on average. Its competing phases and elements may have used any of our builds. Put on one zero, their energies agreed within 0.13 meV per atom in nine of ten, but about one magnetic run in fifty ended in another state."}, "notes": ["The values with spin–orbit coupling rest on a further run, with no atom moved. All the others leave it out.", "The hull is built from a list of measured and predicted phases of these elements, in the same method. Most of those were relaxed by a learned potential and then loosely by DFT, which in a few left the potential's cell as it was.", "In our tests the cohesive energies of 22 transition metals missed by 0.4 eV per atom on average, and a compound carries its elements' errors in proportion.", "A label such as Br1 counts that element's sites, in the structure's order.", "Our list of phases has no other structure of this formula, so none was compared.", "The gap of a halide in r²SCAN+rVV10 is typically 25 to 35% too narrow, by our tests."], "values": {"formation_energy_eV_per_atom": -1.536, "energy_above_hull_meV_per_atom": 38, "cohesive_energy_eV_per_atom": 3.71, "band_gap_eV": 2.81, "gap_is_direct": false, "least_direct_gap_eV": 2.92, "density_g_per_cm3": 4.62, "volume_Å3_per_atom": 31.2, "magnetic_order": "none", "formation_energy_with_spin_orbit_eV_per_atom": -1.528, "band_gap_with_spin_orbit_eV": 2.77, "least_direct_gap_with_spin_orbit_eV": 2.87, "dimensions_of_bonding": 2, "is_polar": false, "nearest_neighbours_Å": {"Y–Br": 2.76, "Sn–Br": 2.86}, "neighbours": {"Y": "7 Br at 2.76 to 3.01 Å", "Sn": "7 Br at 2.86 to 3.30 Å", "Br1": "2 Y at 2.82 Å (97° apart)", "Br2 and Br3": "1 Y at 2.76 to 2.93 Å and 2 Sn at 3.04 to 3.30 Å", "Br4": "3 Sn (1 at 2.86 and 2 at 3.00 Å)", "Br5": "3 Y (2 at 2.92 and 1 at 3.01 Å)"}, "lowest_mixture_of_other_formulas": [{"formula": "YBr3", "space_group": "C2/m", "share_of_atoms": 0.571, "formation_energy_eV_per_atom": -2.13, "structure_is_from": "the Materials Project"}, {"formula": "SnBr2", "space_group": "Pnma", "share_of_atoms": 0.429, "formation_energy_eV_per_atom": -0.832, "structure_is_from": "the Materials Project"}], "energy_above_that_mixture_meV_per_atom": 38}, "structure": {"cell": {"a": 7.771, "b": 4.217, "c": 13.329, "beta": 89.47}, "sites": [["Y", "2e", 0.0842, 0.25, 0.1494], ["Sn", "2e", 0.5822, 0.25, 0.6397], ["Br", "2e", 0.132, 0.25, 0.7867], ["Br", "2e", 0.1369, 0.25, 0.3667], ["Br", "2e", 0.4374, 0.25, 0.17], ["Br", "2e", 0.6633, 0.25, 0.4296], ["Br", "2e", 0.8125, 0.25, 0.99]], "relaxed_in": "r²SCAN+rVV10", "before_relaxation": {"source": "a calculated one from the Alexandria database", "space_group": "P2_1/m", "cell": {"a": 8.416, "b": 4.272, "c": 13.954, "beta": 94.11}, "sites": [["Y", "2e", 0.0888, 0.25, 0.1464], ["Sn", "2e", 0.5953, 0.25, 0.6353], ["Br", "2e", 0.1054, 0.25, 0.7972], ["Br", "2e", 0.1453, 0.25, 0.3594], ["Br", "2e", 0.4174, 0.25, 0.1794], ["Br", "2e", 0.6468, 0.25, 0.432], ["Br", "2e", 0.8232, 0.25, 0.9862]]}}, "notes_on_the_results": {"notes": ["DFT reaches this structure both by itself and after a learned potential has taken the relaxation's first steps. No distortion of lower symmetry was looked for, except any that an order of spins or orbitals brings, so the crystal may be unstable against one.", "Through its 7 Br, Y shares edges with 4 Y and 2 Sn. Through its 7 Br, Sn shares faces with 2 Sn, and edges with 2 Y and 2 Sn.", "The strongest bonds, judged by their lengths, form layers, and the shortest contact between those is Br–Br at 3.76 Å.", "The formation energy is relative to hcp Y (ferromagnetic in r²SCAN+rVV10, unlike the real metal; the moments lower that metal by about 40 meV per Y atom), grey Sn and solid Br₂.", "No moments survive from a start with parallel spins.", "The band gap is indirect, from a point near k = (0.47, 0.18, −0.02) to the zone-boundary point k = (0.5, 0, 0.5). The least direct gap lies at the zone-boundary point k = (0.5, 0, 0.5). Here k is in the reciprocal axes of the conventional cell."]}, "run_times": {"relaxation_and_ground_state": ["The learned potential PET-MAD, first guess at the structure, which DFT may not use (14 atoms): 13 s on 4 vCPUs (AMD EPYC).", "r²SCAN+rVV10 single point, 2 runs (14 atoms): 8 s (16 k-points) and 36 s (24 k-points, spin-polarised) on 4 vCPUs (Intel Xeon).", "r²SCAN+rVV10 single point (14 atoms, 24 k-points, spin-polarised): 7 s on 16 vCPUs (Intel Xeon).", "r²SCAN+rVV10 relaxation, 4 runs (14 atoms): from 7 s (100 k-points, 2 steps) to 16 s (24 k-points, 11 steps) on 16 vCPUs (Intel Xeon), summing to 42 s.", "r²SCAN+rVV10 single point with band energies, 2 runs (14 atoms, 24 k-points): 10 s (bands at 58 k-points) and 14 s (bands at 32 k-points) on 16 vCPUs (Intel Xeon).", "r²SCAN+rVV10 single point with band energies (14 atoms, 24 k-points, bands at 15 k-points): 14 s on 4 vCPUs (Intel Xeon).", "r²SCAN+rVV10+SOC single point with band energies (14 atoms, 16 k-points, bands at 14 k-points): 26 s on 16 vCPUs (Intel Xeon).", "Together these used 31 vCPU-minutes."]}}